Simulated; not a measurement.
{"formula": "EuF3", "space_group": "P-3m1", "property": "band gap", "method": {"name": "HSE06, without phonons or spin–orbit coupling", "program": "dft", "known_error": "We have no test on trivalent europium, whose empty 4f level may set the gap, and in our tests on three chalcogenides of divalent europium, whose gaps start from 4f levels, HSE06 was 1 to 1.5 eV narrower than the measured gap."}, "notes": ["The least direct gap is taken within one spin.", "HSE06 with spin–orbit coupling isn't set up here for magnets.", "Spin–orbit coupling, which is left out, splits a partly filled f shell, and may change this gap markedly.", "The remaining notes are on the crystal's structure and ground state.", "r²SCAN puts Eu's filled 4f levels too high, which narrows the gap of a compound of divalent Eu or closes it, and its volume can be 5% too small. It also binds trivalent Eu too weakly, by about 0.6 eV for each Eu atom beyond its usual error, in our test against measurement.", "r²SCAN can choose the wrong magnetic order, or give one to a crystal that really has none."], "caution": "The crystal's structure or ground state is in some doubt; see the notes after the results.", "values": {"band_gap_eV": 4.94, "gap_type": "indirect", "valence_top_at": "M", "conduction_bottom_at": "A", "least_direct_gap_eV": 5.15, "least_direct_gap_at": "Γ", "band_gap_with_spin_orbit_eV": null}, "structure": {"cell": {"a": 4.016, "c": 4.449}, "sites": [["Eu", "1a", 0, 0, 0], ["F", "1b", 0, 0, 0.5], ["F", "2d", "1/3", "2/3", 0.1121]], "relaxed_in": "r²SCAN", "starting_structure": "a guess, made by putting other elements into another crystal's structure, and relaxing or resizing it with learned potentials"}, "ground_state": {"method": "r²SCAN", "program": "dft", "energy_above_hull_meV_per_atom": 45, "band_gap_eV": 0.67, "magnetic_order": "ferromagnetic", "kind_of_order_is_decided_in_this_method": false}, "notes_on_the_results": {"notes": ["Both edges belong to the majority spin.", "The remaining notes are on the crystal's structure and ground state.", "The crystal lies 45 meV per atom above another structure of this formula, one built by analogy with a form of NdF₃, in space group P6_3cm.", "Another structure of this formula, a measured one (COD 1532444) in space group Pnma, lies 42 meV per atom below the crystal.", "Its Eu has a moment of about 6 μB, which marks it as trivalent, or nearly so. The real trivalent ion has no moment in its ground state, since its orbital moment, which is left out here, cancels its spin. r²SCAN also puts its one empty majority-spin 4f level at or just above the Fermi level, which closes any real gap or makes it far too narrow.", "The magnetic order is undecided, since the lowest states are too close to rank with confidence.", "The gap depends on the order: in r²SCAN and on the same k-points, another state, with opposed spins and no net moment, has a gap that is 0.08 eV wider."]}, "run_times": {"this_property": ["HSE06 single point with band energies (4 atoms, 5×5×5 k-mesh, bands at 5 k-points, spin-polarised): 17 s on 16 vCPUs (Intel Xeon)."]}}